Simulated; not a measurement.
{"formula": "YPO4", "space_group": "I4_1/amd", "property": "an insulator's quasiparticle gap, as photoemission measures it", "method": {"name": "G₀W₀, starting from the crystal as relaxed in r²SCAN", "program": "dft", "settings": {"start": "HSE06"}, "as_run": ["G₀W₀ from HSE06, by the DFT code, on the structure that r²SCAN relaxed in the DFT code, with the screening's full dependence on frequency and without spin–orbit coupling or phonons."], "by_quantity": ["band gap, least direct gap: G₀W₀ from HSE06"], "in_general": "One step of many-body perturbation theory corrects a starting functional's band edges for screened exchange and correlation. Excitons, phonons and spin–orbit coupling, which usually lower absorption edges, are left out. Started from r²SCAN it averaged 0.1 eV above 24 simple solids' measured gaps, and started from HSE06 0.3, scattering by 0.2. From r²SCAN, shallow filled d levels left gaps too narrow, by 1.4 eV in CuCl and 0.5 in ZnO, probably partly because our basis is incomplete. The DFT code calculates the quasiparticle levels. Our own scripts extrapolate them in plane waves and k-points, interpolate the corrections onto the crystal's denser bands, and for heavy atoms may estimate spin–orbit coupling from its effect in r²SCAN."}, "notes": ["G₀W₀ from HSE06, by the DFT code, on the structure that r²SCAN relaxed in the DFT code, with the screening's full dependence on frequency and without spin–orbit coupling or phonons."], "caution": "Some of these results are doubtful; see the notes after them.", "values": {"band_gap_by_G₀W₀_from_HSE06_in_eV": 9.71, "least_direct_gap_by_G₀W₀_from_HSE06_in_eV": 9.74, "excess_of_the_least_direct_gap_over_the_band_gap_by_G₀W₀_from_HSE06_in_eV": 0.03}, "structure": {"origin_choice": 2, "cell": {"a": 6.904, "c": 6.026}, "sites": [["Y", "4a", 0, 0.75, 0.125], ["P", "4b", 0, 0.25, 0.375], ["O", "16h", 0, 0.0754, 0.2157]], "relaxed_in": "r²SCAN", "starting_structure": "a measured one from the Crystallography Open Database"}, "notes_on_the_results": {"notes": ["Band gap by G₀W₀: 9.71 eV, indirect, from Γ to a point near k = (0.36, 0.36, 0). The least direct gap is 9.74 eV, at Γ. Other k-points, in another valley or along a flat band, lie so near an edge in energy that whether the gap is direct is too close to tell. Taken at face value, the valence band is 0.02 eV lower at a point near k = (0.05, 0, 0.24) than at Γ, and the conduction band is 0.03 eV higher at Γ than at a point near k = (0.36, 0.36, 0). Here k is in the reciprocal axes of the conventional cell.", "In HSE06, G₀W₀'s two edge states lie 7.83 eV apart. With bare exact exchange in place of HSE06's exchange and correlation they would lie 17.5 eV apart, so screening takes back 7.8 eV. The quasiparticles' weights Z are 0.82 at the top and 0.86 at the bottom.", "Convergence: 64 k-points, with the screening and the empty bands cut off at 100 eV, give an unconverged 9.21 eV. Extrapolating the mesh, from 32 and 64 points, changes that by 0.00 eV. Extrapolating the basis, by runs with harder PAW files and cutoffs of up to 260 eV on a coarser mesh, from r²SCAN, and by a remainder that is fitted to higher cutoffs in small cells, changes it by +0.50 eV. An edge lies between the mesh's points, where the correction is interpolated. The numerical error is about ±0.10 eV, mostly from the basis.", "Spin–orbit coupling changes r²SCAN's gap by under 0.02 eV."], "on_the_method": {"caveats": ["An edge lies between the mesh's points, where the correction is interpolated. The numerical error is about ±0.10 eV, mostly from the basis."], "uncertainty_of_the_calculation": {"band gap": "0.1 eV"}}}, "run_times": {"this_calculation": ["G₀W₀@HSE06 quasiparticle energies with their ground state (12 atoms, 32 k-points, 366 bands, 100 eV screening cutoff): 56 s on 4 vCPUs (Intel Xeon).", "G₀W₀@HSE06 quasiparticle energies with their ground state (12 atoms, 4×4×4 k-mesh, 366 bands, 100 eV screening cutoff): 32 s on 16 vCPUs (Intel Xeon).", "G₀W₀@r²SCAN quasiparticle energies with their ground state, 4 runs (12 atoms, 4 k-points): from 7 s (366 bands, 100 eV screening cutoff) to 31 s (1,407 bands, 260 eV screening cutoff) on 4 vCPUs, summing to 64 s.", "r²SCAN single point with band energies, 2 runs (12 atoms, 4×4×4 k-mesh): 4 s (bands at 10 k-points) and 4 s (bands at 3 k-points) on 4 vCPUs (AMD EPYC).", "r²SCAN+SOC single point with band energies (12 atoms, 4×4×4 k-mesh, with a search for the band edges over many further k-points): 12 s on 16 vCPUs (Intel Xeon).", "Together these used 20 vCPU-minutes."]}}